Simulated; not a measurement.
{"formula": "Zr5Se8", "space_group": "Cm", "property": "relaxed structure and formation energy", "method": {"name": "r²SCAN+rVV10", "program": "dft", "known_error": "On layered crystals in our tests, it missed measured formation enthalpies by 0.08 eV per atom and volumes by 1.9% on average. Its competing phases and elements may have used any of our builds. Put on one zero, their energies agreed within 0.13 meV per atom in nine of ten, but about one magnetic run in fifty ended in another state."}, "notes": ["DFT took every step of the relaxation. No distortion of lower symmetry was looked for, except any that an order of spins or orbitals brings, so the crystal may be unstable against one.", "The hull is built from a list of measured and predicted phases of these elements, in the same method. Most of those were relaxed by a learned potential and then loosely by DFT, which in a few left the potential's cell as it was.", "In our tests the cohesive energies of 22 transition metals missed by 0.4 eV per atom on average, and a compound carries its elements' errors in proportion.", "The states at the Fermi level are averaged over about 0.1 eV.", "A label such as Zr1 counts that element's sites, in the structure's order.", "The formation energy is relative to ω-Zr (lower in r²SCAN+rVV10 than its usual form) and trigonal Se."], "values": {"formation_energy_eV_per_atom": -1.516, "energy_above_hull_meV_per_atom": 78, "cohesive_energy_eV_per_atom": 5.48, "band_gap_eV": 0.0, "states_at_fermi_level_per_eV_per_atom": 0.45, "unenhanced_sommerfeld_coefficient_mJ_per_K2_per_mol_of_atoms": 1.05, "density_g_per_cm3": 5.89, "volume_Å3_per_atom": 23.58, "magnetic_order": "none", "dimensions_of_bonding": 2, "is_polar": true, "nearest_neighbours_Å": {"Zr–Se": 2.57}, "neighbours": {"Zr1": "6 Se at 2.67 to 2.75 Å and 7 Zr at 3.70 to 3.83 Å [ZrSe₆ trigonal prism]", "Zr2": "6 Se at 2.57 to 2.77 Å and 5 Zr (2 at 3.64, 2 at 3.73 and 1 at 3.83 Å) [ZrSe₆ octahedron, angles 85 to 100°]", "Zr3 and Zr5": "6 Se at 2.66 to 2.77 Å [ZrSe₆ octahedron, angles 85 to 93°]", "Zr4": "6 Se at 2.71 to 2.83 Å and 8 Zr at 3.64 to 3.76 Å [ZrSe₆ trigonal prism]", "Se1": "4 Zr (1 at 2.57, 1 at 2.72 and 2 at 2.78 Å)", "Se2": "4 Zr (1 at 2.71, 2 at 2.74 and 1 at 2.76 Å)", "Se3, Se4 and Se7": "3 Zr at 2.66 to 2.72 Å", "Se5": "5 Zr (2 at 2.64, 2 at 2.75 and 1 at 2.83 Å)", "Se6": "5 Zr (2 at 2.75 and 3 at 2.77 Å)", "Se8": "3 Zr (1 at 2.68 and 2 at 2.71 Å)"}, "lowest_mixture_of_other_formulas": [{"formula": "Zr2Se3", "space_group": "Cc", "share_of_atoms": 0.769, "formation_energy_eV_per_atom": -1.602, "structure_is_by_analogy": true}, {"formula": "ZrSe2", "space_group": "P-3m1", "share_of_atoms": 0.231, "formation_energy_eV_per_atom": -1.57, "structure_is_from": "the Materials Project"}], "energy_above_that_mixture_meV_per_atom": 78}, "structure": {"cell": {"a": 25.493, "b": 3.732, "c": 6.46, "beta": 94.16}, "sites": [["Zr", "2a", 0, 0, 0], ["Zr", "2a", 0.1227, 0, 0.3792], ["Zr", "2a", 0.2575, 0, 0.7576], ["Zr", "2a", 0.5058, 0, 0.4963], ["Zr", "2a", 0.7567, 0, 0.2555], ["Se", "2a", 0.0707, 0, 0.7045], ["Se", "2a", 0.1909, 0, 0.0654], ["Se", "2a", 0.3185, 0, 0.4405], ["Se", "2a", 0.4383, 0, 0.1493], ["Se", "2a", 0.5709, 0, 0.1602], ["Se", "2a", 0.6898, 0, 0.575], ["Se", "2a", 0.8194, 0, 0.9407], ["Se", "2a", 0.9405, 0, 0.6397]], "relaxed_in": "r²SCAN+rVV10", "before_relaxation": {"source": "a calculated one from the Alexandria database", "space_group": "Cm", "cell": {"a": 26.352, "b": 3.754, "c": 6.491, "beta": 93.38}, "sites": [["Zr", "2a", 0, 0, 0], ["Zr", "2a", 0.1201, 0, 0.3704], ["Zr", "2a", 0.2511, 0, 0.7442], ["Zr", "2a", 0.5054, 0, 0.4953], ["Zr", "2a", 0.7493, 0, 0.2421], ["Se", "2a", 0.0686, 0, 0.6995], ["Se", "2a", 0.1854, 0, 0.0526], ["Se", "2a", 0.3104, 0, 0.4229], ["Se", "2a", 0.4394, 0, 0.1537], ["Se", "2a", 0.5684, 0, 0.1563], ["Se", "2a", 0.6846, 0, 0.5672], ["Se", "2a", 0.8117, 0, 0.9255], ["Se", "2a", 0.9418, 0, 0.6435]]}}, "notes_on_the_results": {"notes": ["Through their 6 Se, Zr1 and Zr3 each share edges with 7 Zr, and corners with 3 Zr (Zr–Se–Zr 167 to 180°). Through its 6 Se, Zr2 shares edges with 8 Zr, and corners with 6 Zr (Zr–Se–Zr 167 to 180°). Through their 6 Se, Zr4 and Zr5 each share edges with 8 Zr.", "The strongest bonds, judged by their lengths, form layers, and the shortest contact between those is Se–Se at 3.70 Å.", "Another structure of this formula, one from the Materials Project in space group R-3m, lies 53 meV per atom above the crystal.", "No lower state came from starting with parallel or opposed spins."]}, "run_times": {"relaxation_and_ground_state": ["The learned potential PET-MAD, first guess at the structure, which DFT may not use (13 atoms): 11 s on 4 vCPUs (AMD EPYC).", "r²SCAN+rVV10 single point, 2 runs (13 atoms, 36 k-points, spin-polarised): 33 to 59 s each on 4 vCPUs (AMD EPYC).", "r²SCAN+rVV10 single point, 23 runs (light settings): from 15 s (13 atoms, 120 k-points) to 2.3 min (26 atoms, 60 k-points, spin-polarised) on 16 vCPUs (AMD EPYC), summing to 18 min.", "r²SCAN+rVV10 relaxation, 7 runs: from 16 s (13 atoms, 60 k-points, 5 steps) to 3.1 min (26 atoms, 160 k-points, spin-polarised, 6 steps) on 16 vCPUs (AMD EPYC), summing to 9.7 min.", "r²SCAN+rVV10 single point, 3 runs (spin-polarised, light settings): from 60 s (13 atoms, 120 k-points) to 4.2 min (26 atoms, 60 k-points) on 16 vCPUs (AMD EPYC), summing to 9.0 min.", "r²SCAN+rVV10 single point with band energies (13 atoms, 144 k-points, bands at 214 k-points): 49 s on 16 vCPUs (AMD EPYC).", "Together these used 10 vCPU-hours."]}}